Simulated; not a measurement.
{"formula": "Y2RhIr3", "space_group": "R-3m", "property": "electric field gradients and quadrupole couplings", "method": {"name": "r²SCAN", "program": "dft", "known_error": "These runs use's own PAW data, which differ from the ground state's."}, "notes": ["The gradients are for atoms at rest. Vzz is the tensor's principal value of largest size. A coupling is the size of eQVzz/h, for the isotope's tabulated quadrupole moment Q (Stone, IAEA, INDC(NDS)-0833, 2021).", "Spin–orbit coupling is left out, which can move the gradients at and beside Ir. In our tests it moved some heavy elements' by next to nothing, and Bi's in Bi₂Se₃ by over half."], "caution": "Some of these results are doubtful; see the notes after them.", "values": {"sites": {"Y": {"Vzz_1e21_V_per_m2": -0.63, "asymmetry": 0.0}, "Rh": {"Vzz_1e21_V_per_m2": -7.9, "asymmetry": 0.0}, "Ir": {"Vzz_1e21_V_per_m2": -20.6, "asymmetry": 0.16, "Vzz_axis": "at 33° to its shortest bond (to Ir)", "isotope": "191Ir", "quadrupole_coupling_size_MHz": 407, "highest_NQR_line_MHz": 204}}}, "structure": {"cell": {"a": 5.324, "c": 13.03}, "sites": [["Y", "6c", 0, 0, 0.3756], ["Rh", "3a", 0, 0, 0], ["Ir", "9d", 0.5, 0, 0.5]], "relaxed_in": "r²SCAN", "starting_structure": "a calculated one from the Alexandria database"}, "ground_state": {"method": "r²SCAN", "program": "dft", "energy_above_hull_meV_per_atom": 0, "magnetic_order": "none"}, "notes_on_the_results": {"notes": ["By Löwdin's projections in the DFT code, Ir's d orbitals hold 7.99 electrons, and dxy + dx²−y² − (dxz + dyz)/2 − dz² is +0.25, with z along the axis of Vzz. These counts move charge from anions to cations, so they compare only between sites with like neighbours, and to about 0.03 electron. A positive imbalance makes Vzz more positive, but uneven p orbitals, which aren't counted, often outweigh it.", "The gradient at Ir is less sure than the known error says.", "At Y and Rh, a coarser mesh of k-points may change the gradient by up to a quarter, or by 0.04 × 10²¹ V/m² where it is small."]}, "run_times": {"this_property": ["r²SCAN single point with electric field gradients (6 atoms, 16×16×16 k-mesh): 44 s on 4 vCPUs (Intel Xeon).", "r²SCAN single point with electric field gradients on a coarser k-mesh as a check (6 atoms, 12×12×12 k-mesh): 48 s on 4 vCPUs (Intel Xeon).", "r²SCAN single point (6 atoms, 1,024 k-points): 17 s on 4 vCPUs (AMD EPYC).", "Together these used 7.3 vCPU-minutes."]}}